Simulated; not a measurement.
{"title": "Dissociative adsorption, on bare Si(100), with buckled dimers (p(2×2)): SiH(NMe₂)₃ dissociates at its bond to NMe₂", "sort": "dissociative adsorption", "process": "Steps of this sort occur in chemical vapour and atomic layer deposition. These molecules and this surface are one of many combinations that were calculated for comparison, and need not be a working process.", "equation": "SiH(NMe₂)₃ → SiH(NMe₂)₂* + NMe₂*", "notation": "A star marks what is bound to the surface. NMe₂ is dimethylamido.", "surface": "bare Si(100), with buckled dimers (p(2×2))", "molecules": ["SiH(NMe₂)₃, tris(dimethylamino)silane (3DMAS)"], "series": [{"series": "on several surfaces: SiH(NMe₂)₃ dissociates at its bond to NMe₂", "what_changes": "the surface", "here": "bare Si(100), with buckled dimers (p(2×2))"}, {"series": "on bare Si(100), with buckled dimers (p(2×2)): SiHL₃ dissociates at its bond to L", "what_changes": "the ligand L", "here": "NMe₂"}, {"series": "on bare Si(100), with buckled dimers (p(2×2)): a precursor of Si dissociates at its bond to NMe₂", "what_changes": "the rest of the precursor", "here": "SiH(NMe₂)₃"}], "method": {"slab": "The slab was cut from the bulk crystal, with 7 atomic layers and an H-capped back. The lowest 2 layers and their H are held. The cell has r²SCAN+rVV10's own lattice constants. The p(2×2) buckling stands in for the real face's closely related c(4×2). For this record DFT relaxed all but the 32 held atoms of the slab's 72 (Si₅₆H₁₆), in a periodic cell of 10.87 by 10.87 Å at 90° (1.18 nm²) that is 27.5 Å high. Any DFT that went into making the slab beforehand, as for its lattice constants, was done in our DFT code, another plane-wave PAW code.", "dft": "Plane-wave PAW DFT in VASP 6.6.1, with a cutoff of 500 eV, a 2×2 mesh of k-points shifted from Γ by 0.5 and 0.5 of a step, Gaussian smearing of 0.01 eV and a dipole correction. Each gas is one molecule in a box, at the same cutoff. The PAW datasets are VASP's C_GW_new, H_GW, N_GW_new and Si, whose projectors are applied in real space on slabs. Structures were converged on r²SCAN+rVV10's own forces, to 0.03 eV/Å unless a doubt says otherwise, by our optimiser, in which a learned potential only chooses the next point. Each energy is then a single point from a fresh start, with its total moment held at a whole number. Where a closed shell on a slab had orbitals that polarise easily, or a narrow gap, a start with opposed moments was tried too, and a triplet if that won, if the gap was narrow or, in r²SCAN+rVV10, if one atom had filled and empty levels close together. A molecule with a small gap was tried at other total moments. Other methods began from r²SCAN+rVV10's moments, and on a slab kept an open shell's total. The lowest state is given, and that search can miss a lower one. The values in HSE06-D3(BJ), rev-vdW-DF2 and RPBE are such single points on r²SCAN+rVV10's structures, and not those methods' own minima or saddles. RPBE has no dispersion term, so can put a state that dispersion binds, as it does a large adsorbed molecule, far too high. Short launches in RPBE start each run, seed its spins, and print the charges of r²SCAN+rVV10's orbitals, which they then hold still. Their energies and forces, of which VASP can warn, aren't used.", "search": "Paths were searched with the potential PET-MAD (PET-MAD-S 1.6, learned from r²SCAN without spin), with D3(BJ) added. From 8 choices of reacting atoms it relaxed 276 poses with the bonds half made, tried to climb from 38 of them to saddles, and drove the bonds from 20 other starts, and found 43 paths, repeats included. The choices were of these sorts: with the molecule's Si brought to a Si atom bonded to three Si, and its N to a Si atom bonded to three Si, across the bond between those; with the molecule's Si brought to a Si atom bonded to three Si, and its N to a Si atom bonded to three Si. A second learned potential made 153 further searches for saddles and relaxed 200 poses of the adsorbed gas. The path that is given began as the second potential's proposal. 4 of the lowest paths were then tried in DFT. The record gives one that runs downhill from the gas if there is one, and otherwise the lowest, preferring those without side reactions. Each saddle has a negative curvature in DFT, and was followed down on both sides. A lower path, or another reaction altogether, may exist. Any barrier between the gas and the path's start wasn't searched for in DFT.", "zero_point_terms": "They are harmonic, from the vibrations of 20 atoms at and around the reacting bonds, with all the others held. Each is for r²SCAN+rVV10's own states, and needn't suit a method whose value is between others. None is given for a value whose free molecule isn't wholly among those atoms. DFT's are from central differences of 0.03 Å, which soften the turning of an X–H, so that a free H₂'s or HF's reads up to about 200i cm⁻¹. "}, "known_errors": ["This sort of step missed our check against measurements. Against 2 measured activation energies of water's and methanol's sticking on Si(001), with zero-point terms added, r²SCAN+rVV10 was off by 0.45 eV on average (123% of their mean size), and too low in each. On the same structures the error was 0.27 eV (74%) in HSE06-D3(BJ), 0.33 eV (92%) in rev-vdW-DF2, 0.15 eV (40%) in RPBE. An apparent activation energy of sticking is only a rough measure of the saddle's energy from the gas. No precursor was checked. These checks, and any counts of repeated searches, are from calculations in our DFT code, another code. On our DFT code's structures for 81 cases, VASP's barriers and energies differed from that code's by a mean 0.016 eV in r²SCAN+rVV10 (1.4% of their mean size), by 0.009 eV or less in HSE06-D3(BJ) and RPBE (under 1%), and by 0.031 eV in rev-vdW-DF2 (3%). In the 38 quickest of 64 cases that were repeated whole, r²SCAN+rVV10's values differed by a median 0.013 eV (1%). But three of those searches ended with another path or site, and had values up to fourfold, or 1.5 eV, apart.", "In 97 random steps of this kind, searched with one potential, a second search with twice the tries found a path more than 0.1 eV lower, or one with no barrier, in 16, where barriers averaged 0.9 eV. Three slower ones hadn't ended, and neither search can find a mechanism that wasn't among its routes.", "In our DFT code, a finer k-mesh moved barriers and reaction energies by under 0.01 eV on average (under 1%), and by 0.17 eV at most.", "Energies are electronic ones, extrapolated to no smearing, with no zero-point, thermal or entropy terms and no spin–orbit coupling. They hold for this slab and coverage, and the slab's size wasn't varied for this case."], "doubts": ["Some of these results are doubtful; see the notes after them."], "reacting_bonds": {"site_and_mechanism": "with the molecule's Si brought to a Si atom bonded to three Si, and its N to a Si atom bonded to three Si", "bonds_to_form": ["Si73–Si49", "N76–Si56"], "bonds_to_break": ["Si73–N76"]}, "outcome": "One saddle was found on the path.", "values": [{"quantity": "barrier", "definition": "The energy of the saddle less that of the path's start.", "eV": {"r²SCAN+rVV10": 0.57, "HSE06-D3(BJ)": 0.63, "rev-vdW-DF2": 0.46, "RPBE": 0.45}, "agreement": "The slab's 3 methods with dispersion span 0.17 eV, or 30% of r²SCAN+rVV10's value.", "zero_point_term_to_add_eV": {"r²SCAN+rVV10": -0.09}}, {"quantity": "saddle's energy from the gas", "definition": "The energy of the saddle less that of the reactants apart. It's negative where the saddle lies below the gas's level.", "eV": {"r²SCAN+rVV10": -1.61, "HSE06-D3(BJ)": -1.7, "rev-vdW-DF2": -1.58, "RPBE": 0.45}, "agreement": "The slab's 3 methods with dispersion agree on the sign, and span 0.12 eV, or 7% of r²SCAN+rVV10's value. RPBE, without dispersion, has the opposite sign to r²SCAN+rVV10."}, {"quantity": "reverse barrier, with further reactions", "definition": "The energy of the saddle less that of the path's end. It isn't that of the equation as written, since other bonds have changed too (in the path's end, Si51–H74 and Si52–Si73 formed, and Si73–H74 parted).", "eV": {"r²SCAN+rVV10": 1.29, "HSE06-D3(BJ)": 1.29, "rev-vdW-DF2": 1.17, "RPBE": 1.55}, "agreement": "The slab's 3 methods with dispersion span 0.12 eV, or 9% of r²SCAN+rVV10's value.", "zero_point_term_to_add_eV": {"r²SCAN+rVV10": -0.02}}, {"quantity": "adsorption energy", "definition": "The energy of the path's start less that of the reactants apart. It's negative where the gas binds. In that state Si56–N76 formed already, though none of the step's bonds has parted. Only places near the reacting sites were searched.", "eV": {"r²SCAN+rVV10": -2.18, "HSE06-D3(BJ)": -2.32, "rev-vdW-DF2": -2.04, "RPBE": 0.0}, "agreement": "The slab's 3 methods with dispersion agree on the sign, and span 0.28 eV, or 13% of r²SCAN+rVV10's value."}, {"quantity": "reaction energy, with further reactions", "definition": "The energy of the path's end less that of the reactants apart. It's negative where the step releases energy. The product is the minimum in which this path ends, and may not be the lowest. It isn't that of the equation as written, since other bonds have changed too (in the path's end, Si51–H74 and Si52–Si73 formed, and Si73–H74 parted).", "eV": {"r²SCAN+rVV10": -2.9, "HSE06-D3(BJ)": -2.98, "rev-vdW-DF2": -2.75, "RPBE": -1.09}, "agreement": "The slab's 3 methods with dispersion agree on the sign, and span 0.23 eV, or 8% of r²SCAN+rVV10's value. RPBE, without dispersion, has the same sign as r²SCAN+rVV10."}, {"quantity": "reaction energy to the lowest product found", "definition": "The same equation's energy, to the lowest product of a separate search over sites and conformers, which a learned potential proposed and DFT relaxed. No path to that product was calculated. This case's series take this value. Its route or site, before it relaxed: with the molecule's Si brought to a Si atom bonded to three Si, and its N to a Si atom bonded to three Si, across the bond between those. In it Si50 is bonded to Si73, Si42, Si41 and Si53; Si53 is bonded to N76, Si45, Si44 and Si50; Si73 is bonded to H74, N85, N94 and Si50; N76 is bonded to C77, C75 and Si53.", "eV": {"r²SCAN+rVV10": -3.18, "HSE06-D3(BJ)": -3.36, "rev-vdW-DF2": -3.0, "RPBE": -1.29}, "agreement": "The slab's 3 methods with dispersion agree on the sign, and span 0.36 eV, or 11% of r²SCAN+rVV10's value. RPBE, without dispersion, has the same sign as r²SCAN+rVV10."}], "rate_constants": {"about": "log₁₀ of rates in s⁻¹ over one saddle at one site, by harmonic transition-state theory. Each takes its method's energies, and r²SCAN+rVV10's quantum vibrations of the atoms that the zero-point terms cover, with those under 50 cm⁻¹ raised to that. The spread is that of the methods with dispersion. It isn't the whole error, since tunnelling, other paths, anharmonic motion and the other atoms' entropy are left out. None is given where a barrier is too low for the theory, or from a molecule that the method binds by under 3kT. They haven't been checked against measurements, and aren't rates of growth or etching.", "tables": [{"of": "From the path's start over the saddle. The molecule can desorb instead, so this doesn't rank gases by how readily they react.", "rates": [{"celsius": 100, "log10_per_second": {"r²SCAN+rVV10": 6.3, "HSE06-D3(BJ)": 5.5, "rev-vdW-DF2": 7.7, "RPBE": null}, "spread_in_decades": 2.2}, {"celsius": 200, "log10_per_second": {"r²SCAN+rVV10": 7.7, "HSE06-D3(BJ)": 7.1, "rev-vdW-DF2": 8.8, "RPBE": null}, "spread_in_decades": 1.7}, {"celsius": 300, "log10_per_second": {"r²SCAN+rVV10": 8.7, "HSE06-D3(BJ)": 8.1, "rev-vdW-DF2": 9.5, "RPBE": null}, "spread_in_decades": 1.4}, {"celsius": 400, "log10_per_second": {"r²SCAN+rVV10": 9.3, "HSE06-D3(BJ)": 8.9, "rev-vdW-DF2": 10.1, "RPBE": null}, "spread_in_decades": 1.2}]}]}, "notes": ["HSE06-D3(BJ)'s exact exchange is on VASP's coarser grid (PRECFOCK = Fast). "], "states": {"about": "All of these are r²SCAN+rVV10's, unless a key names another method. An atom's number is its place in the cell, and a bonded neighbour is any atom within about 1.3 times the sum of the covalent radii, which at a saddle can be a mere contact. Energies count from the surface before the step, with any arriving gas far away. An imaginary wavenumber is from DFT's curvature along a direction that the optimiser's model gave, so its size is roughly a lower limit. A slab's gap and edges are those of the whole thin slab at its k-points, surface states and underside included, so they aren't the material's own. Those points omit Γ, so they can overstate even the slab's gap, and serve only to compare states. Where a molecule has no bound empty level, its LUMO is a state of its box. The dipole is the whole cell's, and is positive where its positive end is on top. Bader's charges are left out where their basins were doubtful, and on a slab with covalent bonds between like atoms, where their signs can mislead. Hirshfeld's are on another scale, and are usually several times smaller. ", "in_order": [{"state": "the surface before the step", "is": "a minimum", "bonded_neighbours_Å": {"Si49": "Si48 2.33, Si41 2.33, Si52 2.34", "Si56": "Si51 2.34, Si48 2.38, Si47 2.38"}, "hirshfeld_charges_e": {"Si49": 0.1, "Si56": -0.08}, "gap_eV": {"r²SCAN+rVV10": 0.44, "HSE06-D3(BJ)": 0.8}, "band_edges_from_the_vacuum_eV": {"r²SCAN+rVV10": {"highest_filled": -5.35, "lowest_empty": -4.9}, "HSE06-D3(BJ)": {"highest_filled": -5.5, "lowest_empty": -4.7}}, "dipole_e_Å": -0.22}, {"state": "the arriving gas", "is": "a molecule of SiC₆H₁₉N₃", "lengths_Å": {"Si73–N76": 1.71}, "bonded_neighbours_Å": {"Si73": "H74 1.49, N76 1.71, N94 1.72, N85 1.72", "N76": "C77 1.45, C75 1.45, Si73 1.71"}, "hirshfeld_charges_e": {"Si73": 0.41, "N76": -0.18}, "homo_lumo_gap_eV": {"r²SCAN+rVV10": 4.68, "HSE06-D3(BJ)": 5.06}}, {"state": "the path's start", "is": "a minimum", "energy_eV": -2.18, "lengths_Å": {"Si73–Si49": 3.2, "N76–Si56": 2.0, "Si73–N76": 1.84}, "bonded_neighbours_Å": {"Si49": "N85 2.00, Si48 2.34, Si41 2.39, Si52 2.40", "Si56": "N76 2.00, Si48 2.34, Si47 2.38, Si51 2.38", "Si73": "H74 1.46, N94 1.70, N85 1.83, N76 1.84", "N76": "C77 1.49, C75 1.50, Si73 1.84, Si56 2.00"}, "hirshfeld_charges_e": {"Si49": 0.1, "Si56": 0.1, "Si73": 0.46, "N76": -0.09}, "gap_eV": {"r²SCAN+rVV10": 0.5, "HSE06-D3(BJ)": 0.85}, "dipole_e_Å": 1.21, "other_bonds_since_the_reactants": "Si49–N85 formed"}, {"state": "the saddle", "is": "a saddle", "energy_eV": -1.61, "lengths_Å": {"Si73–Si49": 2.84, "N76–Si56": 1.92, "Si73–N76": 1.96}, "angles_deg": {"N76–Si73–Si49": 108, "Si73–N76–Si56": 98}, "imaginary_wavenumber_per_cm": 431, "bonded_neighbours_Å": {"Si49": "N85 1.93, Si48 2.37, Si41 2.38, Si52 2.38", "Si56": "N76 1.92, Si48 2.34, Si47 2.34, Si51 2.38", "Si73": "H74 1.69, N94 1.71, N85 1.93, N76 1.96", "N76": "C77 1.49, C75 1.49, Si56 1.92, Si73 1.96"}, "hirshfeld_charges_e": {"Si49": 0.1, "Si56": 0.11, "Si73": 0.34, "N76": -0.1}, "gap_eV": {"r²SCAN+rVV10": 0.33, "HSE06-D3(BJ)": 0.63}, "dipole_e_Å": 0.94, "other_bonds_since_the_reactants": "Si49–N85 and Si51–H74 formed"}, {"state": "the path's end", "is": "a minimum", "energy_eV": -2.9, "lengths_Å": {"Si73–Si49": 2.92, "N76–Si56": 1.74, "Si73–N76": 4.02}, "bonded_neighbours_Å": {"Si49": "N85 1.86, Si48 2.36, Si41 2.36, Si52 2.39", "Si56": "N76 1.74, Si47 2.37, Si48 2.37, Si51 2.41", "Si73": "N94 1.73, N85 2.09, Si52 2.39", "N76": "C75 1.45, C77 1.45, Si56 1.74"}, "hirshfeld_charges_e": {"Si49": 0.12, "Si56": 0.15, "Si73": 0.15, "N76": -0.17}, "gap_eV": {"r²SCAN+rVV10": 0.72, "HSE06-D3(BJ)": 1.09}, "dipole_e_Å": 0.48, "other_bonds_since_the_reactants": "Si49–N85, Si51–H74 and Si52–Si73 formed, and Si73–H74 parted"}]}, "structures": {"about": "Positions in Å of the reacting groups and the atoms that hold them, with the vacuum along +z. The slab is periodic in its plane, so two bonded atoms may be printed a cell apart. The minima and saddles are r²SCAN+rVV10's.", "the path's start": "Si41 4.19 6.72 13.79; Si47 -1.24 1.33 13.72; Si48 1.49 3.97 13.58; Si49 3.36 4.71 14.79; Si51 2.37 0.38 15.18; Si52 5.02 3.03 15.21; Si56 0.76 2.08 14.76; Si73 1.75 3.64 17.35; H74 2.77 2.59 17.34; C75 -0.17 1.82 17.43; N76 0.28 2.93 16.51; C77 -0.87 3.85 16.32; H78 -0.54 2.24 18.37; H79 0.66 1.13 17.60; H80 -0.97 1.27 16.93; H81 -0.63 4.61 15.57; H82 -1.15 4.33 17.26; H83 -1.73 3.28 15.95; C84 1.65 6.30 16.40; N85 2.53 5.11 16.57; C86 3.64 5.49 17.51; H87 0.86 6.09 15.67; H88 2.25 7.13 16.02; H89 1.20 6.61 17.35; H90 4.22 6.30 17.04; H91 4.30 4.63 17.66; H92 3.22 5.84 18.46; C93 0.39 5.01 19.43; N94 1.34 4.02 18.96; C95 1.91 3.25 20.05; H96 -0.05 5.58 18.61; H97 0.88 5.73 20.10; H98 -0.43 4.54 19.98; H99 1.13 2.71 20.61; H100 2.63 2.52 19.68; H101 2.43 3.91 20.76", "the saddle": "Si41 4.18 6.73 13.80; Si47 -1.30 1.32 13.71; Si48 1.47 4.00 13.60; Si49 3.34 4.75 14.83; Si51 2.28 0.42 15.01; Si52 4.97 3.06 15.23; Si56 0.64 2.12 14.74; Si73 2.31 3.12 16.91; H74 2.65 1.56 16.38; C75 0.01 1.67 17.44; N76 0.43 2.78 16.53; C77 -0.64 3.81 16.58; H78 -0.16 2.06 18.45; H79 0.78 0.90 17.48; H80 -0.91 1.22 17.05; H81 -0.51 4.54 15.78; H82 -0.65 4.32 17.55; H83 -1.61 3.32 16.44; C84 1.61 6.07 16.61; N85 2.64 5.01 16.61; C86 3.73 5.44 17.54; H87 0.90 5.92 15.80; H88 2.10 7.03 16.43; H89 1.07 6.13 17.56; H90 4.18 6.36 17.14; H91 4.49 4.67 17.60; H92 3.31 5.64 18.53; C93 1.76 3.76 19.61; N94 2.44 2.97 18.62; C95 3.24 1.90 19.18; H96 1.17 4.56 19.15; H97 2.46 4.23 20.31; H98 1.07 3.14 20.21; H99 2.61 1.19 19.75; H100 3.75 1.35 18.39; H101 4.00 2.30 19.87", "the path's end": "Si41 4.21 6.78 13.77; Si47 -1.24 1.31 13.65; Si48 1.41 4.00 13.76; Si49 3.28 4.91 14.88; Si51 2.24 0.44 14.95; Si52 4.92 3.17 15.02; Si56 0.54 2.15 14.97; Si73 3.81 3.14 17.14; H74 2.60 0.00 16.33; C75 -0.20 1.52 17.56; N76 -0.12 2.54 16.53; C77 -1.29 3.41 16.53; H78 -0.35 1.98 18.54; H79 0.73 0.95 17.59; H80 -1.03 0.81 17.38; H81 -1.18 4.20 15.79; H82 -1.41 3.88 17.52; H83 -2.22 2.86 16.30; C84 1.70 5.23 17.21; N85 3.08 5.05 16.72; C86 3.94 6.07 17.35; H87 1.09 4.38 16.89; H88 1.28 6.17 16.85; H89 1.71 5.24 18.31; H90 3.59 7.08 17.11; H91 4.97 5.98 17.00; H92 3.93 5.93 18.43; C93 4.49 3.21 19.80; N94 4.93 3.41 18.43; C95 6.28 3.93 18.36; H96 3.49 2.77 19.82; H97 4.47 4.15 20.37; H98 5.17 2.53 20.34; H99 6.99 3.25 18.86; H100 6.60 4.05 17.32; H101 6.37 4.91 18.86"}, "notes_on_the_results": {"doubts": ["By the path's end, Si51–H74 and Si52–Si73 formed, and Si73–H74 parted too. The equation doesn't show that, and the energies include it."]}, "run_times": ["search for the step's paths with the learned potential PET-MAD and D3(BJ) (101 atoms): 6,057 s on 16 vCPUs (AMD EPYC).", "first guesses at the step's saddles with the learned potential PET-MAD and D3(BJ) (101 atoms): 462 s on 16 vCPUs (AMD EPYC).", "searches for saddles and their ends with a learned potential, and not DFT, 3 runs (101 atoms): 11 to 334 s each on one shared H100.", "turning groups about their bonds, with no energies: 4 s on 4 vCPUs (AMD EPYC).", "relaxations with a learned potential, and not DFT, 2 runs (101 atoms): 30 to 35 s each on one shared H100.", "checks of the proposed structures with the learned potential PET-MAD and D3(BJ), 2 runs (101 atoms): 38 to 357 s each on 8 vCPUs (AMD EPYC, Intel Xeon).", "r²SCAN+rVV10 relaxation in VASP, with the learned potential PET-MAD choosing the steps, 6 runs (72 to 101 atoms): 485 to 1,062 s each on 32 vCPUs (AMD EPYC).", "r²SCAN+rVV10 single point in VASP, after a rough start in RPBE, 9 runs (72 to 101 atoms): 548 to 4,235 s each on 32 vCPUs (AMD EPYC, Intel Xeon).", "r²SCAN+rVV10 relaxation of a molecule in VASP, with the learned potential PET-MAD choosing the steps (29 atoms): 1,168 s on 8 vCPUs (AMD EPYC).", "r²SCAN+rVV10 single point of a molecule in VASP, after a rough start in RPBE (29 atoms): 243 s on 8 vCPUs (Intel Xeon).", "r²SCAN+rVV10 search for saddles and their ends in VASP, with the learned potential PET-MAD choosing the steps (101 atoms): 7,685 s on 32 vCPUs (Intel Xeon).", "search for the lowest product with the learned potential PET-MAD and D3(BJ) (101 atoms): 648 s on 16 vCPUs (AMD EPYC).", "rev-vdW-DF2 single point in VASP, after a rough start in RPBE, 5 runs (72 to 101 atoms): 923 to 1,470 s each on 16 vCPUs (AMD EPYC, Intel Xeon).", "RPBE single point in VASP, after a rough start in RPBE, 5 runs (72 to 101 atoms): 553 to 1,185 s each on 16 vCPUs (AMD EPYC, Intel Xeon).", "HSE06-D3(BJ) single point in VASP, after a rough start in RPBE, 5 runs (72 to 101 atoms): 551 to 1,493 s each on 32 vCPUs (AMD EPYC, Intel Xeon).", "rev-vdW-DF2 single point of a molecule in VASP, after a rough start in RPBE (29 atoms): 4,608 s on 8 vCPUs (AMD EPYC).", "RPBE single point of a molecule in VASP, after a rough start in RPBE (29 atoms): 1,524 s on 8 vCPUs (AMD EPYC).", "HSE06-D3(BJ) single point of a molecule in VASP, after a rough start in RPBE (29 atoms): 166 s on 8 vCPUs (Intel Xeon).", "r²SCAN+rVV10 force constants by finite differences in VASP, 4 runs (72 to 101 atoms): 4,004 to 17,869 s each on 32 vCPUs (AMD EPYC).", "r²SCAN+rVV10 force constants by finite differences in VASP (29 atoms): 8,255 s on 8 vCPUs (Intel Xeon)."]}